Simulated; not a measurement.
{"material": "amorphous Si₃₅Zr₁₅Te₅₀ oxide", "nominal_atomic_percent": {"O": 66.67, "Si": 11.67, "Te": 16.67, "Zr": 5.0}, "how_its_cells_were_made": "The learned potential PET-MAD-S 1.6 cooled 6 melts of about 101 atoms (starting temperature 3600 to 4100 K) at 80 to 90 K/ps, with its pressure corrected to DFT's, to 45% of their starting temperature, and then to 300 K in a few ps. VASP, in r²SCAN+rVV10 without spin, then relaxed each glass's atoms and volume at 0 K. Springs kept the hot anions from pairing. So fast a quench leaves more disorder than a real glass has, and the composition may really crystallise or unmix.", "cell": "Number 6 of 6. One cell's values scatter about the glass's.", "atoms_in_the_cell": {"O": 66, "Si": 12, "Te": 16, "Zr": 5}, "structure": {"method": "A learned potential's quench, last relaxed in r²SCAN+rVV10 by our DFT code.", "cubic_cell_side_angstrom": 11.396, "positions_angstrom": {"O": [[7.26, 3.52, 7.9], [0.59, 9.96, 10.7], [2.98, 11.13, 0.35], [0.95, 1.2, 5.86], [3.44, 3.98, 9.9], [11.13, 8.57, 1.74], [9.78, 0.84, 4.9], [10.64, 3.27, 4.17], [9.14, 9.72, 0.34], [1.41, 4.44, 3.52], [7.09, 8.55, 6.17], [9.23, 9.99, 3.01], [3.62, 4.1, 2.41], [7.09, 6.5, 7.95], [9.44, 2.55, 6.83], [3.12, 2.26, 5.25], [4.32, 1.77, 1.37], [4.09, 6.02, 0.31], [11.2, 5.78, 5.13], [8.12, 2.45, 11.39], [4.65, 0.16, 4.75], [7.43, 5.82, 5.42], [5.28, 4.13, 6.02], [9.81, 5.07, 0.06], [4.93, 2.0, 7.41], [2.6, 0.33, 2.85], [5.66, 3.93, 0.9], [0.98, 3.81, 6.49], [5.64, 2.72, 3.44], [0.35, 10.47, 5.01], [3.38, 5.65, 4.71], [6.63, 9.09, 0.68], [5.03, 10.72, 1.94], [1.04, 5.26, 0.14], [2.1, 0.5, 9.33], [5.32, 7.93, 9.3], [2.54, 9.25, 4.67], [9.46, 9.87, 6.2], [6.44, 8.71, 3.27], [7.84, 7.85, 10.16], [5.81, 2.26, 9.95], [4.28, 8.3, 1.64], [8.32, 1.31, 8.9], [5.89, 10.78, 9.21], [2.49, 6.52, 2.35], [1.56, 6.14, 9.08], [6.26, 5.63, 10.26], [10.79, 5.7, 7.76], [10.98, 7.21, 10.43], [8.95, 7.93, 4.59], [8.83, 7.34, 1.18], [2.22, 7.84, 0.03], [0.78, 3.32, 9.79], [9.57, 3.69, 9.2], [10.93, 11.28, 1.54], [3.22, 9.54, 8.76], [9.08, 1.82, 2.67], [7.96, 4.46, 2.5], [5.67, 5.72, 3.58], [11.11, 2.67, 1.37], [7.21, 1.37, 5.59], [0.77, 10.25, 7.71], [0.71, 7.92, 6.4], [6.45, 6.43, 1.28], [3.02, 0.02, 6.93], [10.56, 5.45, 2.65]], "Si": [[3.27, 7.18, 1.08], [4.88, 3.12, 2.09], [8.1, 8.47, 0.25], [5.62, 9.19, 1.98], [6.67, 6.99, 9.41], [11.28, 4.71, 3.9], [3.74, 0.28, 1.72], [2.24, 10.74, 8.14], [5.6, 5.44, 0.34], [10.12, 9.85, 1.67], [2.8, 5.18, 3.27], [8.67, 2.81, 8.24]], "Te": [[7.21, 1.1, 10.43], [8.06, 9.63, 4.64], [8.34, 7.15, 6.46], [10.71, 11.28, 6.54], [10.95, 1.46, 2.86], [4.74, 9.61, 9.99], [2.1, 3.68, 11.12], [7.46, 6.24, 2.91], [0.78, 8.61, 4.67], [0.94, 5.82, 6.73], [5.42, 3.46, 8.43], [1.24, 0.22, 11.04], [1.23, 7.89, 9.73], [5.25, 5.9, 5.44], [8.68, 2.42, 5.03], [2.11, 2.35, 6.85]], "Zr": [[11.0, 4.98, 9.72], [10.81, 6.68, 1.09], [5.28, 1.94, 5.28], [2.73, 11.33, 4.86], [9.21, 3.53, 1.24]]}}, "density": {"method": "The volume that VASP's r²SCAN+rVV10 gave after the learned potential's quench.", "known_error": "It was 4% from the measured density (root mean square) in 45 oxide glasses and dense films.", "g_per_cm3": 4.37}, "thermal_conductivity": {"method": "Calculated by the harmonic theory of Allen and Feldman, in r²SCAN+rVV10 without spin, by our plane-wave PAW DFT code. That relaxed the cell's atoms again at its volume, to 0.003 eV/Å, and found its force constants by perturbation theory, at 500 eV and Γ. They were interpolated to 4×4×4 wavevectors, with the long-ranged forces of the Born charges. A mode's diffusivity sums its couplings to the others by the heat flux, and we gave that sum's delta function a Gaussian's standard deviation of 1.2 meV, which is four spacings of the lower half of the modes. The modes have Bose–Einstein statistics, and the structure is frozen at every temperature. Anharmonicity, the long free paths of sound waves, any electrons' heat and a film's interfaces are left out.", "known_error": "It usually reads low, and it failed its check on films. For about 55 bulk oxide glasses at room temperature, it gave a median 0.8 of the measured value, and 0.65 to 1.1 for eight in ten. About a quarter of those were measured as diffusivities, which we multiplied by our own heat capacities. For 19 oxide and nitride films the median was 0.8 too, but that range was 0.5 to 1.6, and it predicted the changes between one laboratory's films no better than assuming none. In–Zn and In–Ga–Zn oxides read 0.45 to 0.75, and no oxide of Hf or Zr could be checked. Other temperatures are nearly unchecked, and the cold values can be much lower still, as Si₃N₄'s was at 100 K.", "at_300_k_w_per_m_k": 0.595, "along_x_y_and_z_at_300_k_w_per_m_k": [0.569, 0.626, 0.588], "by_temperature_w_per_m_k": {"100 K": 0.332, "150 K": 0.436, "200 K": 0.506, "250 K": 0.557, "300 K": 0.595, "400 K": 0.645, "500 K": 0.675, "600 K": 0.695}}, "dielectric_response": {"method": "Perturbation theory in r²SCAN+rVV10 by our DFT code, on a shifted 2×2×2 mesh, with the ions' part from the harmonic modes at Γ. One soft mode can dominate that part in a cell.", "known_error": "These weren't themselves checked against measurements. In 356 oxide cells both constants were a median 2% above those of a method in VASP, whose static constant erred by about 25% against measured oxides. That one was 1.6 to 1.8 times too high for five of nine films with much La or Zr, and only 0.4 to 0.6 of the four highest measured constants, those of Nb₂O₅, SrTa₂O₆, LaLuO₃ and a bismuth borate.", "electronic_dielectric_constant": 3.57, "static_dielectric_constant": 16.3, "mean_born_charges_e": {"O": -2.03, "Si": 3.62, "Te": 4.1, "Zr": 5.03}}, "run_times": ["r²SCAN+rVV10 relaxation, perturbation theory with a field and Allen–Feldman sums in our DFT code (99 atoms): 609 s on 16 vCPUs (AMD EPYC)."]}